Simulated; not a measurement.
{"formula": "Sr2CuSi2O7", "space_group": "P-42_1m", "property": "infrared spectrum", "method": {"name": "r²SCAN, from the harmonic vibrations at Γ and the Born charges, with those charges from Berry phases, and with the electronic permittivity in HSE06", "program": "dft", "known_error": "In our tests of r²SCAN on 200 measured infrared and Raman lines of 41 crystals, half of the frequencies were within 1.6% and nine in ten within 7%, soft ones worst, but no intensity was compared with a measurement; none of those tests was on a magnet."}, "notes": ["In our tests HSE06's electronic permittivity was 5% below the measured one in MnO, and 7 to 25% below PBEsol+U's in four oxides.", "By symmetry, the optical modes are 10A1 + 7B1, seen in Raman spectra alone; 10B2 + 18E, seen in both Raman and infrared spectra; and 6A2, seen in neither.", "Only a few kinds of bond are examined in naming a mode's motion, so it may also stretch others.", "The lines are at their harmonic, transverse frequencies. Stability away from Γ wasn't calculated. Intensities are areas, averaged over directions and for a mole of the formula as it's written. A relative one has the largest as 100, and is null where symmetry forbids the line. Brackets give the direction of the field that is absorbed. Only the main shares of the kinetic energy are given.", "The remaining notes are on the crystal's structure and ground state.", "r²SCAN can choose the wrong magnetic order, or give one to a crystal that really has none."], "caution": "The crystal's structure or ground state is in some doubt; see the notes after the results.", "structure": {"cell": {"a": 8.126, "c": 5.048}, "sites": [["Sr", "4e", 0.1662, 0.6662, 0.4919], ["Cu", "2a", 0, 0, 0], ["Si", "4e", 0.3637, 0.8637, 0.0363], ["O", "2c", 0, 0.5, 0.8488], ["O", "4e", 0.3651, 0.8651, 0.7194], ["O", "8f", 0.081, 0.1931, 0.8219]], "relaxed_in": "r²SCAN", "starting_structure": "a calculated one from the Materials Project"}, "values": {"infrared_active_lines": 28, "strongest_line_cm-1": 902, "its_intensity_km_per_mol": 2184, "total_intensity_km_per_mol": 7776, "highest_polar_longitudinal_frequency_cm-1": 1070, "lines": [{"frequency_cm-1": 62, "symmetry": "B1", "relative_intensity": null, "raman_active": true, "kinetic_energy": "Sr 48%, Cu 45%"}, {"frequency_cm-1": 63, "symmetry": "E (⊥ c)", "relative_intensity": 0, "raman_active": true, "kinetic_energy": "O 54%, Sr 29%"}, {"frequency_cm-1": 87, "symmetry": "B1", "relative_intensity": null, "raman_active": true, "kinetic_energy": "Sr 51%, Cu 46%"}, {"frequency_cm-1": 90, "symmetry": "A2", "relative_intensity": null, "raman_active": false, "kinetic_energy": "Sr 59%, O 38%"}, {"frequency_cm-1": 104, "symmetry": "B2 (∥ c)", "relative_intensity": 0, "raman_active": true, "kinetic_energy": "Cu 80%"}, {"frequency_cm-1": 110, "symmetry": "E (⊥ c)", "relative_intensity": 6, "raman_active": true, "kinetic_energy": "Sr 66%, O 17%"}, {"frequency_cm-1": 118, "symmetry": "A1", "relative_intensity": null, "raman_active": true, "kinetic_energy": "Sr 99%"}, {"frequency_cm-1": 125, "symmetry": "E (⊥ c)", "relative_intensity": 3, "raman_active": true, "kinetic_energy": "Sr 74%"}, {"frequency_cm-1": 144, "symmetry": "A1", "relative_intensity": null, "raman_active": true, "kinetic_energy": "Sr 89%"}, {"frequency_cm-1": 150, "symmetry": "E (⊥ c)", "relative_intensity": 0, "raman_active": true, "kinetic_energy": "Sr 49%, Cu 23%, O 20%"}, {"frequency_cm-1": 150, "symmetry": "A2", "relative_intensity": null, "raman_active": false, "kinetic_energy": "O 48%, Sr 40%"}, {"frequency_cm-1": 151, "symmetry": "B1", "relative_intensity": null, "raman_active": true, "kinetic_energy": "O 81%, Si 16%"}, {"frequency_cm-1": 169, "symmetry": "E (⊥ c)", "relative_intensity": 0, "raman_active": true, "kinetic_energy": "O 72%, Si 19%"}, {"frequency_cm-1": 175, "symmetry": "B2 (∥ c)", "relative_intensity": 14, "raman_active": true, "kinetic_energy": "Sr 58%, O 31%"}, {"frequency_cm-1": 183, "symmetry": "A1", "relative_intensity": null, "raman_active": true, "kinetic_energy": "O 63%, Si 33%", "motion": "shifts Si₂O₇ groups"}, {"frequency_cm-1": 187, "symmetry": "B2 (∥ c)", "relative_intensity": 7, "raman_active": true, "kinetic_energy": "Sr 82%"}, {"frequency_cm-1": 193, "symmetry": "E (⊥ c)", "relative_intensity": 8, "raman_active": true, "kinetic_energy": "O 50%, Sr 27%, Si 23%"}, {"frequency_cm-1": 202, "symmetry": "E (⊥ c)", "relative_intensity": 6, "raman_active": true, "kinetic_energy": "O 61%, Cu 29%"}, {"frequency_cm-1": 228, "symmetry": "A2", "relative_intensity": null, "raman_active": false, "kinetic_energy": "O 96%", "motion": "bends Si₂O₇ groups"}, {"frequency_cm-1": 246, "symmetry": "E (⊥ c)", "relative_intensity": 8, "raman_active": true, "kinetic_energy": "Cu 57%, O 32%"}, {"frequency_cm-1": 248, "symmetry": "A1", "relative_intensity": null, "raman_active": true, "kinetic_energy": "O 84%", "motion": "bends Si₂O₇ groups"}, {"frequency_cm-1": 257, "symmetry": "B1", "relative_intensity": null, "raman_active": true, "kinetic_energy": "O 99%", "motion": "bends Si₂O₇ groups"}, {"frequency_cm-1": 268, "symmetry": "B2 (∥ c)", "relative_intensity": 0, "raman_active": true, "kinetic_energy": "O 88%", "motion": "bends Si₂O₇ groups"}, {"frequency_cm-1": 275, "symmetry": "A1", "relative_intensity": null, "raman_active": true, "kinetic_energy": "O 94%", "motion": "bends Si₂O₇ groups"}, {"frequency_cm-1": 306, "symmetry": "E (⊥ c)", "relative_intensity": 3, "raman_active": true, "kinetic_energy": "O 89%", "motion": "bends Si₂O₇ groups"}, {"frequency_cm-1": 319, "symmetry": "E (⊥ c)", "relative_intensity": 6, "raman_active": true, "kinetic_energy": "O 79%, Cu 15%", "motion": "bends Si₂O₇ groups"}, {"frequency_cm-1": 341, "symmetry": "B2 (∥ c)", "relative_intensity": 0, "raman_active": true, "kinetic_energy": "O 83%", "motion": "bends Si₂O₇ groups"}, {"frequency_cm-1": 359, "symmetry": "B1", "relative_intensity": null, "raman_active": true, "kinetic_energy": "O 96%", "motion": "bends Si₂O₇ groups"}, {"frequency_cm-1": 397, "symmetry": "E (⊥ c)", "relative_intensity": 39, "raman_active": true, "kinetic_energy": "O 90%", "motion": "bends Si₂O₇ groups"}, {"frequency_cm-1": 440, "symmetry": "A2", "relative_intensity": null, "raman_active": false, "kinetic_energy": "O 98%", "motion": "bends Si₂O₇ groups"}, {"frequency_cm-1": 448, "symmetry": "B1", "relative_intensity": null, "raman_active": true, "kinetic_energy": "O 56%, Si 42%", "motion": "bends Si₂O₇ groups"}, {"frequency_cm-1": 451, "symmetry": "B2 (∥ c)", "relative_intensity": 2, "raman_active": true, "kinetic_energy": "O 95%", "motion": "bends Si₂O₇ groups"}, {"frequency_cm-1": 454, "symmetry": "A2", "relative_intensity": null, "raman_active": false, "kinetic_energy": "O 59%, Si 40%", "motion": "bends Si₂O₇ groups"}, {"frequency_cm-1": 460, "symmetry": "E (⊥ c)", "relative_intensity": 24, "raman_active": true, "kinetic_energy": "O 59%, Si 40%", "motion": "bends Si₂O₇ groups"}, {"frequency_cm-1": 462, "symmetry": "A1", "relative_intensity": null, "raman_active": true, "kinetic_energy": "O 98%", "motion": "bends Si₂O₇ groups"}, {"frequency_cm-1": 519, "symmetry": "E (⊥ c)", "relative_intensity": 0, "raman_active": true, "kinetic_energy": "O 75%, Si 21%", "motion": "bends Si₂O₇ groups"}, {"frequency_cm-1": 553, "symmetry": "E (⊥ c)", "relative_intensity": 0, "raman_active": true, "kinetic_energy": "O 77%, Si 18%", "motion": "bends Si₂O₇ groups"}, {"frequency_cm-1": 575, "symmetry": "B2 (∥ c)", "relative_intensity": 11, "raman_active": true, "kinetic_energy": "O 79%, Si 20%", "motion": "bends Si₂O₇ groups"}, {"frequency_cm-1": 581, "symmetry": "A1", "relative_intensity": null, "raman_active": true, "kinetic_energy": "O 71%, Si 29%", "motion": "bends Si₂O₇ groups"}, {"frequency_cm-1": 647, "symmetry": "A1", "relative_intensity": null, "raman_active": true, "kinetic_energy": "Si 55%, O 45%", "motion": "stretches Si–O symmetrically"}, {"frequency_cm-1": 662, "symmetry": "B2 (∥ c)", "relative_intensity": 2, "raman_active": true, "kinetic_energy": "Si 54%, O 46%", "motion": "stretches Si–O symmetrically"}, {"frequency_cm-1": 838, "symmetry": "E (⊥ c)", "relative_intensity": 33, "raman_active": true, "kinetic_energy": "O 86%", "motion": "stretches Si–O"}, {"frequency_cm-1": 902, "symmetry": "E (⊥ c)", "relative_intensity": 100, "raman_active": true, "kinetic_energy": "O 56%, Si 44%", "motion": "stretches Si–O antisymmetrically"}, {"frequency_cm-1": 912, "symmetry": "B2 (∥ c)", "relative_intensity": 8, "raman_active": true, "kinetic_energy": "O 78%, Si 22%", "motion": "stretches Si–O symmetrically"}, {"frequency_cm-1": 916, "symmetry": "A1", "relative_intensity": null, "raman_active": true, "kinetic_energy": "O 80%, Si 20%", "motion": "stretches Si–O symmetrically"}, {"frequency_cm-1": 920, "symmetry": "B1", "relative_intensity": null, "raman_active": true, "kinetic_energy": "O 62%, Si 38%", "motion": "stretches Si–O antisymmetrically"}, {"frequency_cm-1": 959, "symmetry": "E (⊥ c)", "relative_intensity": 24, "raman_active": true, "kinetic_energy": "O 76%, Si 24%", "motion": "stretches Si–O antisymmetrically"}, {"frequency_cm-1": 999, "symmetry": "A2", "relative_intensity": null, "raman_active": false, "kinetic_energy": "O 61%, Si 39%", "motion": "stretches Si–O antisymmetrically"}, {"frequency_cm-1": 1002, "symmetry": "E (⊥ c)", "relative_intensity": 2, "raman_active": true, "kinetic_energy": "O 67%, Si 33%", "motion": "stretches Si–O antisymmetrically"}, {"frequency_cm-1": 1004, "symmetry": "B2 (∥ c)", "relative_intensity": 48, "raman_active": true, "kinetic_energy": "O 54%, Si 46%", "motion": "stretches Si–O antisymmetrically"}, {"frequency_cm-1": 1014, "symmetry": "A1", "relative_intensity": null, "raman_active": true, "kinetic_energy": "O 56%, Si 44%", "motion": "stretches Si–O antisymmetrically"}]}, "ground_state": {"method": "r²SCAN", "program": "dft", "energy_above_hull_meV_per_atom": 37, "magnetic_order": "antiferromagnetic"}, "notes_on_the_results": {"notes": ["The Born charges, as means over directions and each element's atoms, are 2.48 for Sr, 2.13 for Cu, 3.12 for Si and −1.91 for O. A line's dipole needn't follow from the mean Born charges, since their principal values run from 1.36 to 2.51 for Cu and from −3.04 to −1.35 for O.", "The remaining notes are on the crystal's structure and ground state.", "Without a U, the gap in r²SCAN of a compound with moments on an open d shell can be several times too narrow."]}, "run_times": {"this_property": ["r²SCAN finite-difference Γ-point phonons with their ground state (24 atoms, 72 k-points, spin-polarised): 31 min on 16 vCPUs (AMD EPYC).", "r²SCAN single point with Berry-phase polarisation, 24 runs (24 atoms, 200 k-points, spin-polarised): 1.8 to 4.8 min each on 16 vCPUs (AMD EPYC), summing to 89 min.", "HSE06 single point (24 atoms, 24 k-points, spin-polarised): 55 s on 16 vCPUs (AMD EPYC).", "HSE06 DFPT permittivity and Born charges with their ground state (24 atoms, 24 k-points, spin-polarised): 16 min on 32 vCPUs (AMD EPYC).", "Together these used 41 vCPU-hours."]}}